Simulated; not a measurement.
{"material": "amorphous Hf₅₉Ge₂₂Ta₁₉ oxide", "nominal_atomic_percent": {"Ge": 7.11, "Hf": 19.06, "O": 67.69, "Ta": 6.14}, "how_its_cells_were_made": "The learned potential PET-MAD-S 1.6 cooled 6 melts of about 99 atoms (starting temperature 3800 to 4300 K) at 84 to 95 K/ps, with its pressure corrected to DFT's, to 45% of their starting temperature, and then to 300 K in a few ps. VASP, in r²SCAN+rVV10 without spin, then relaxed each glass's atoms and volume at 0 K. Springs kept the hot anions from pairing. So fast a quench leaves more disorder than a real glass has, and the composition may really crystallise or unmix.", "cells": 6, "density": {"method": "The volume that VASP's r²SCAN+rVV10 gave after the learned potential's quench.", "known_error": "It was 4% from the measured density (root mean square) in 45 oxide glasses and dense films.", "g_per_cm3": 7.95}, "thermal_conductivity": {"method": "Calculated by the harmonic theory of Allen and Feldman, in r²SCAN+rVV10 without spin, by our plane-wave PAW DFT code. That relaxed each cell's atoms again at its volume, to 0.003 eV/Å, and found its force constants by perturbation theory, at 500 eV and Γ. They were interpolated to 4×4×4 wavevectors, with the long-ranged forces of the Born charges. A mode's diffusivity sums its couplings to the others by the heat flux, and we gave that sum's delta function a Gaussian's standard deviation of 1.1 to 1.2 meV, which is four spacings of the lower half of the modes. The modes have Bose–Einstein statistics, and the structure is frozen at every temperature. Anharmonicity, the long free paths of sound waves, any electrons' heat and a film's interfaces are left out.", "known_error": "It usually reads low, and it failed its check on films. For about 55 bulk oxide glasses at room temperature, it gave a median 0.8 of the measured value, and 0.65 to 1.1 for eight in ten. About a quarter of those were measured as diffusivities, which we multiplied by our own heat capacities. For 19 oxide and nitride films the median was 0.8 too, but that range was 0.5 to 1.6, and it predicted the changes between one laboratory's films no better than assuming none. In–Zn and In–Ga–Zn oxides read 0.45 to 0.75, and no oxide of Hf or Zr could be checked. Other temperatures are nearly unchecked, and the cold values can be much lower still, as Si₃N₄'s was at 100 K.", "numerical_tests": "In tests on three to fourteen oxide cells each, other k-points, a higher cutoff or HSE06 moved the value at 300 K by under 2%. Twice the atoms moved Al₂O₃'s by 2%, and SiO₂'s by −1 ± 8%. VASP's force constants, with our own sum, agreed within 3% in two cells.", "cautions": ["Some of these results are doubtful; see the notes after them."], "at_300_k_w_per_m_k": 0.739, "its_standard_error_over_the_cells": 0.01, "by_cell_at_300_k_w_per_m_k": {"1": 0.713, "2": 0.742, "3": 0.784, "4": 0.737, "5": 0.691, "6": 0.771}, "thermal_diffusivity_at_300_k_mm2_per_s": 0.308, "by_temperature_w_per_m_k": {"100 K": 0.373, "150 K": 0.506, "200 K": 0.607, "250 K": 0.683, "300 K": 0.739, "400 K": 0.813, "500 K": 0.855, "600 K": 0.881}, "notes_on_the_results": {"cautions": ["In cells 4 and 6, some interpolated modes away from Γ are imaginary, and are left out."]}}, "minimum_thermal_conductivity": {"method": "Cahill and Pohl's formula, for comparison, with the speeds of sound from Voigt's averages of VASP's r²SCAN+rVV10 elastic constants. For those a learned potential proposed how the ions follow a strain.", "known_error": "For about 75 oxides and nitrides, the value at 300 K was a median 1.0 times the measured one, and 0.7 to 1.6 for eight in ten. Such cells' Young's moduli average about a fifth under the measured ones, so the speeds are probably a tenth low.", "longitudinal_and_transverse_speeds_km_per_s": [4.41, 2.34], "at_300_k_w_per_m_k": 0.85, "at_high_temperature_w_per_m_k": 0.93}, "thermodynamics": {"method": "Our harmonic sums over the same r²SCAN+rVV10 modes of our DFT code, at constant volume.", "known_error": "They weren't checked against measurements. They leave out anharmonicity, expansion, the glass transition and the configurational entropy.", "heat_capacity_j_per_g_k": {"100 K": 0.129, "150 K": 0.19, "200 K": 0.238, "250 K": 0.274, "300 K": 0.302, "400 K": 0.338, "500 K": 0.359, "600 K": 0.372}, "vibrational_entropy_at_300_k_j_per_k_and_mole_of_atoms": 20.0, "zero_point_energy_mev_per_atom": 71.0}, "vibrations": {"method": "Our sums over the same harmonic r²SCAN+rVV10 modes and Allen–Feldman diffusivities of our DFT code, with the cells pooled. A participation ratio is 1 where all atoms share a mode's energy equally.", "known_error": "They weren't checked against measurements. In four cells of various glasses, VASP's wavenumbers agreed within about 5 cm⁻¹ (root mean square). So small a cell describes the lowest band poorly, and overstates a localised mode's participation ratio.", "columns": ["per cent of the modes", "their mean diffusivity in mm²/s", "per cent of the conductivity at 300 K", "their mean participation ratio at Γ", "per cent of the infrared intensity at Γ, by the Born charges of every cell"], "by_wavenumber_per_cm": {"0 to 100": [10.2, 0.512, 22.7, 0.24, 0.8], "100 to 200": [18.5, 0.332, 25.8, 0.31, 3.9], "200 to 300": [15.8, 0.245, 15.1, 0.35, 13.3], "300 to 400": [13.2, 0.264, 12.1, 0.34, 20.3], "400 to 500": [12.5, 0.25, 9.4, 0.29, 19.8], "500 to 600": [9.5, 0.254, 6.1, 0.23, 13.8], "600 to 700": [7.1, 0.296, 4.4, 0.21, 11.8], "700 to 800": [6.3, 0.29, 3.0, 0.21, 8.6], "800 to 900": [5.1, 0.185, 1.2, 0.13, 5.8], "900 to 1000": [1.7, 0.094, 0.2, 0.05, 1.9], "1000 to 1100": [0.1, 0.028, 0.0, 0.03, 0.0]}}, "dielectric_response": {"method": "Perturbation theory in r²SCAN+rVV10 by our DFT code, on a shifted 2×2×2 mesh, with the ions' part from the harmonic modes at Γ. One soft mode can dominate that part in a cell, so these are medians over every cell.", "known_error": "These weren't themselves checked against measurements. In 356 oxide cells both constants were a median 2% above those of a method in VASP, whose static constant erred by about 25% against measured oxides. That one was 1.6 to 1.8 times too high for five of nine films with much La or Zr, and only 0.4 to 0.6 of the four highest measured constants, those of Nb₂O₅, SrTa₂O₆, LaLuO₃ and a bismuth borate.", "electronic_dielectric_constant": 4.09, "static_dielectric_constant": 16.8, "mean_born_charges_e": {"Ge": 3.85, "Hf": 5.03, "O": -2.34, "Ta": 5.68}}, "run_times": ["r²SCAN+rVV10 relaxation, perturbation theory with a field and Allen–Feldman sums in our DFT code, 6 runs (99 atoms): 763 to 818 s each on 16 vCPUs (AMD EPYC)."]}